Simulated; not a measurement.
{"formula": "Te2Se", "space_group": "R3m", "property": "surface energy and band edges", "of": {"face": "(1 1 -2 0)", "termination": "Te2Se, with Te2Se at 2.03 Å beneath it as cut"}, "method": {"name": "r²SCAN+rVV10 on a slab, with HSE06 for the band edges that are marked so", "program": "dft", "known_error": "In our tests on ten faces, ionisation energies were on average 0.4 eV off in HSE06 and 0.8 in r²SCAN, and up to 1.1 and 1.7 too low (MgO), and seven faces' affinities 0.3 and 0.4 eV off on average, and up to 0.9 and 1.2; the surface energy is untested."}, "notes": ["The band edges are the crystal's own, and leave out the face's states in the gap.", "Layers, chains or molecules can stay where the learned potential left them, with forces under the limit, so the outer atoms' moves are unsure.", "The cut breaks 4.4 Te–Se (2.84 Å) and 4.4 Te–Te (3.00 Å) bonds per nm², for the two new faces together.", "The slab is bare and stoichiometric. A learned potential (PET-OMat) chose its cut and starting positions, from which r²SCAN+rVV10 relaxed it, with its middle held. A reconstruction may have been missed.", "The remaining notes are on the crystal's structure and ground state.", "Without spin–orbit coupling, a narrow gap in r²SCAN+rVV10 of a compound of Sb, Te, Hg or Tl can be too wide as well as too narrow.", "With spin–orbit coupling a gap in r²SCAN+rVV10 is usually too narrow, so it needn't be nearer the real one than the gap without."], "caution": "Some of these results are doubtful; see the notes after them.", "structure": {"cell": {"a": 4.064, "c": 19.471}, "sites": [["Te", "3a", 0, 0, 0], ["Te", "3a", 0, 0, 0.237], ["Se", "3a", 0, 0, 0.4878]], "relaxed_in": "r²SCAN+rVV10", "starting_structure": "a calculated one from the Open Quantum Materials Database", "slab": {"atoms": 33, "thickness_A": 22.4, "surface_cell": {"a": 7.04, "b": 6.9, "gamma": 70.1}}}, "values": {"surface_energy_J_per_m2": 0.42, "ionisation_energy_eV": 5.13, "electron_affinity_eV": 4.53, "ionisation_energy_hse06_eV": 5.24, "electron_affinity_hse06_eV": 4.48, "gap_at_face_eV": 0.43, "filled_surface_states_above_valence_top_eV": 0.17, "tensile_surface_stress_averaged_over_directions_N_per_m": -0.1, "outer_atoms_move_out_from_slab_middle_A": {"Te": {"least": -0.13, "greatest": 0.21}, "Se": -0.09}}, "ground_state": {"method": "r²SCAN+rVV10", "program": "dft", "energy_above_hull_meV_per_atom": 61, "magnetic_order": "none"}, "notes_on_the_results": {"notes": ["Relaxing forms new Te–Te bonds of 2.80 Å in place of severed ones.", "It moves Te atoms by up to 1.7 Å, so the values are of a face that has rearranged, and may no longer end as it was cut.", "The surface stress isn't converged with thickness: a thinner slab gives -0.4 N/m.", "The values leave out spin–orbit coupling, which takes the crystal's gap from 0.60 to 0.32 eV, and can move both band edges.", "Another cut of this face gives 0.44 J/m².", "The remaining notes are on the crystal's structure and ground state.", "The crystal lies 61 meV per atom above another structure of this formula, one from our own calculations in space group C2, whose strongest bonds, judged by their lengths, form chains."]}, "run_times": {"this_property": ["The learned potential PET-OMat, first guess at the structure, which DFT may not use (3 atoms): 9 s on 4 vCPUs (AMD EPYC).", "The learned potential PET-OMat, screening and relaxations of candidate slabs, 2 runs (at most 128 atoms): 48 s (1 face) and 1.7 min (12 faces) on 16 vCPUs (AMD EPYC).", "r²SCAN+rVV10 single point, 4 runs: from 12 s (3 atoms, 294 k-points) to 35 s (24 atoms, 9 k-points, cell with vacuum) on 4 vCPUs (AMD EPYC), summing to 78 s.", "r²SCAN+rVV10 single point, 6 runs: from 12 s (6 atoms, 255 k-points) to 97 s (66 atoms, 15 k-points, cell with vacuum) on 16 vCPUs (AMD EPYC), summing to 4.0 min.", "r²SCAN+rVV10 relaxation in a fixed cell, 4 runs (cell with vacuum): from 75 s (24 atoms, 16 k-points, 12 steps) to 3.4 min (48 atoms, 8 k-points, 14 steps) on 16 vCPUs (AMD EPYC), summing to 8.8 min.", "r²SCAN+rVV10 single point with band energies, 2 runs (cell with vacuum): 67 s (33 atoms, 20 k-points, bands at 20 k-points) and 3.9 min (66 atoms, 15 k-points, bands at 17 k-points) on 16 vCPUs (AMD EPYC).", "r²SCAN+rVV10 single point with band energies (3 atoms, 196 k-points, bands at 1 k-point): 8 s on 4 vCPUs (AMD EPYC).", "HSE06 single point with band energies (3 atoms, 196 k-points, bands at 5 k-points): 18 s on 16 vCPUs (AMD EPYC).", "HSE06 single point, 2 runs (cell with vacuum): 73 s (24 atoms, 9 k-points) and 6.2 min (48 atoms, 6 k-points) on 16 vCPUs.", "Together these used 7.6 vCPU-hours.", "These runs were for 3 cuts of its faces together."]}}